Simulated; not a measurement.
{"formula": "MgPu2O8", "space_group": "C2/m", "property": "magnetic ground state among collinear orders", "method": {"name": "r²SCAN", "program": "dft", "known_error": "On compounds of Ce, Yb and the actinides in our tests, it told rightly whether a magnet has a net moment or is an antiferromagnet in 29 of 41, and gave moments to 30 of 43 that have no magnetic order."}, "notes": ["The moments are spins alone, and a site's is that within a sphere whose radius is about 0.4 of its atom's shortest bond.", "A label such as O1 counts that element's sites, in the structure's order.", "The values with spin–orbit coupling rest on a further run, with no atom moved and the spins started along c. All the others leave it out. A small change in an actinide's spin doesn't show that the coupling matters little.", "A partly filled 5f shell has several states in r²SCAN, and a calculation can end in one that is up to 0.1 eV per atom above the lowest, with another gap and another ranking of the magnetic orders.", "The moments on plutonium are the spins alone, without the orbital moment, which opposes the spin and is usually as large or larger. The real moments on plutonium, and their order, may be quite different, or they may vanish.", "r²SCAN puts the filled 5f levels of plutonium too high and the empty ones too low, so the real gap may be much wider than r²SCAN's, as it was by 1.5 to 2 eV in our tests of three dioxides.", "With spin–orbit coupling a gap in r²SCAN is usually too narrow, so it needn't be nearer the real one than the gap without."], "caution": "Some of these results are doubtful; see the notes after them.", "values": {"magnetic_order": "antiferromagnetic", "kind_of_order_is_decided_in_this_method": true, "net_moment_μB_per_formula_unit": 0.0, "site_moments_μB": {"Pu": [0.94, -0.94], "O1": [0.05, -0.05], "O2": [0.04, -0.04], "O3": [0.04, -0.04]}, "with_spin_orbit": {"sizes_of_spin_moments_μB": {"Pu": 0.88}}, "without_it_on_the_same_k_points": {"sizes_of_spin_moments_μB": {"Pu": 0.94}}, "list_of_orders": [{"order": "the ground state's order (spins opposed in all of the Pu–Pu pairs at 3.40 Å, all at 3.75 Å and none at 4.23 Å)", "energy_meV_per_magnetic_atom": -3.7}, {"order": "spins opposed in all of the Pu–Pu pairs at 3.40 Å, all at 3.75 Å and half at 4.23 Å", "energy_meV_per_magnetic_atom": -3.7}, {"order": "spins opposed in all of the Pu–Pu pairs at 3.40 Å, all at 3.75 Å and all at 4.23 Å", "energy_meV_per_magnetic_atom": -3.3}, {"order": "spins opposed in all of the Pu–Pu pairs at 3.40 Å, none at 3.75 Å and half at 4.23 Å", "energy_meV_per_magnetic_atom": -2.1}, {"order": "parallel spins", "energy_meV_per_magnetic_atom": 0}]}, "structure": {"cell": {"a": 9.124, "b": 6.538, "c": 4.799, "beta": 99.13}, "sites": [["Mg", "2a", 0, 0, 0], ["Pu", "4i", 0.3534, 0, 0.7332], ["O", "4i", 0.1525, 0, 0.7403], ["O", "4i", 0.4332, 0, 0.2302], ["O", "8j", 0.1396, 0.2197, 0.2453]], "relaxed_in": "r²SCAN", "starting_structure": "a calculated one from the Alexandria database"}, "ground_state": {"method": "r²SCAN", "program": "dft", "energy_above_hull_meV_per_atom": 129}, "notes_on_the_results": {"notes": ["By their coarse meshes of k-points, the list's energies can be several meV off.", "Spins are opposed in all of the Pu–Pu pairs at 3.40 Å and in all at 3.75 Å. The spins form alternating (011) layers, 1.9 Å apart.", "This is the lowest state found from 13 collinear starts. The list's distances and energies, per Pu, are from rougher runs with fewer k-points, on the structure relaxed from parallel spins. With the full k-points, and relaxed only where that promised a gain, this state lies 3.7 meV per Pu below parallel spins. Relaxing this order promised next to no gain, so its structure is the one to which the parallel start relaxed. The list leaves out further states, from −1.9 up."]}}